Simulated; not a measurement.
{"series": "dissociative adsorption, as the face changes (reaction: Si₃H₈(g) → Si₃H₇* + H*; crystal: Si; cover of the other sites: H)", "what_changes": "the face", "about": "These values are gathered from the members' own records, and the series may have further members that aren't given here. A pair of members is compared in the methods that have both. The methods disagree on it if two put it in opposite orders, each by more than any stated margin, and it's otherwise too close to tell if one is within that margin. Signs are counted likewise. A percentage is null where the mean size is within the margin. Agreement between methods doesn't show that they're right.", "quantities": [{"quantity": "the barrier from the lowest earlier minimum on the surface to the saddle, in eV", "methods_and_checks": ["Plane-wave PAW DFT on slabs in VASP 6.6.1, with no zero-point terms. A learned potential proposed the structures, r²SCAN+rVV10 converged them, and any other method is a single point on those. This sort of step missed our check against measurements. Against 3 measured activation energies of hydrides' and HCl's sticking on Si(001) and Ge(001), with zero-point terms added and the lowest of our mechanisms for each, r²SCAN+rVV10 was off by 0.33 eV on average (98% of their mean size), and too low in each. On the same structures the error was 0.26 eV (77%) in HSE06-D3(BJ), 0.21 eV (62%) in rev-vdW-DF2, 0.19 eV (57%) in RPBE. An apparent activation energy of sticking is only a rough measure of the saddle's energy from the gas. These checks, and any counts of repeated searches, are from calculations in our DFT code, another code. On our DFT code's structures for 81 cases, VASP's barriers and energies differed from that code's by a mean 0.016 eV in r²SCAN+rVV10 (1.4% of their mean size), by 0.009 eV or less in HSE06-D3(BJ) and RPBE (under 1%), and by 0.031 eV in rev-vdW-DF2 (3%). In the 38 quickest of 64 cases that were repeated whole, r²SCAN+rVV10's values differed by a median 0.013 eV (1%). But three of those searches ended with another path or site, and had values up to fourfold, or 1.5 eV, apart. RPBE has no dispersion term, so can put a state that dispersion binds, as it does a large adsorbed molecule, far too high. The methods' agreement is therefore also counted without it. A value “on a cluster” is a hybrid's on the slab, corrected to the named method on a cluster that is cut from it, and so isn't independent of that hybrid's."], "members": [{"member": "(001)-2×1, at the two atoms of one dimer (bare Si and bare Si)", "r²SCAN+rVV10": 0.09, "HSE06-D3(BJ)": 0.11, "rev-vdW-DF2": 0.12, "RPBE": 0.19, "ωB97M-V on a cluster": 0.19}, {"member": "(110), at two bonded surface atoms (bare Si and bare Si)", "r²SCAN+rVV10": 0.4, "CCSD(T) on a cluster": 0.51, "HSE06-D3(BJ)": 0.43, "rev-vdW-DF2": 0.45, "RPBE": 0.36, "ωB97M-V on a cluster": 0.54}], "agreement": {"margin": 0.03, "all methods but RPBE and ωB97M-V on a cluster and CCSD(T) on a cluster": {"on_each_member's_sign": {"agree": 2, "disagree": 0}, "on_each_pair's_order": {"agree": 1, "disagree": 0}}, "all methods": {"on_each_member's_sign": {"agree": 2, "disagree": 0}, "on_each_pair's_order": {"agree": 1, "disagree": 0}}, "HSE06-D3(BJ) against r²SCAN+rVV10": {"on_each_member's_sign": {"agree": 2, "disagree": 0}, "on_each_pair's_order": {"agree": 1, "disagree": 0}, "mean_difference": 0.025, "mean_absolute_difference_as_percent_of_the_mean_size": 10.2, "mean_absolute_difference_in_changes_between_members_as_percent_of_their_mean_size": 3.2}, "rev-vdW-DF2 against r²SCAN+rVV10": {"on_each_member's_sign": {"agree": 2, "disagree": 0}, "on_each_pair's_order": {"agree": 1, "disagree": 0}, "mean_difference": 0.04, "mean_absolute_difference_as_percent_of_the_mean_size": 16.3, "mean_absolute_difference_in_changes_between_members_as_percent_of_their_mean_size": 6.5}, "RPBE against r²SCAN+rVV10": {"on_each_member's_sign": {"agree": 2, "disagree": 0}, "on_each_pair's_order": {"agree": 1, "disagree": 0}, "mean_difference": 0.03, "mean_absolute_difference_as_percent_of_the_mean_size": 28.6, "mean_absolute_difference_in_changes_between_members_as_percent_of_their_mean_size": 45.2}, "ωB97M-V on a cluster against r²SCAN+rVV10": {"on_each_member's_sign": {"agree": 2, "disagree": 0}, "on_each_pair's_order": {"agree": 1, "disagree": 0}, "mean_difference": 0.12, "mean_absolute_difference_as_percent_of_the_mean_size": 49.0, "mean_absolute_difference_in_changes_between_members_as_percent_of_their_mean_size": 12.9}}}, {"quantity": "the largest rise on the whole way from the reactants to the products, any desorption included, in eV", "methods_and_checks": ["Plane-wave PAW DFT on slabs in VASP 6.6.1, with no zero-point terms. A learned potential proposed the structures, r²SCAN+rVV10 converged them, and any other method is a single point on those. This sort of step missed our check against measurements. Against 3 measured activation energies of hydrides' and HCl's sticking on Si(001) and Ge(001), with zero-point terms added and the lowest of our mechanisms for each, r²SCAN+rVV10 was off by 0.33 eV on average (98% of their mean size), and too low in each. On the same structures the error was 0.26 eV (77%) in HSE06-D3(BJ), 0.21 eV (62%) in rev-vdW-DF2, 0.19 eV (57%) in RPBE. An apparent activation energy of sticking is only a rough measure of the saddle's energy from the gas. These checks, and any counts of repeated searches, are from calculations in our DFT code, another code. On our DFT code's structures for 81 cases, VASP's barriers and energies differed from that code's by a mean 0.016 eV in r²SCAN+rVV10 (1.4% of their mean size), by 0.009 eV or less in HSE06-D3(BJ) and RPBE (under 1%), and by 0.031 eV in rev-vdW-DF2 (3%). In the 38 quickest of 64 cases that were repeated whole, r²SCAN+rVV10's values differed by a median 0.013 eV (1%). But three of those searches ended with another path or site, and had values up to fourfold, or 1.5 eV, apart. RPBE has no dispersion term, so can put a state that dispersion binds, as it does a large adsorbed molecule, far too high. The methods' agreement is therefore also counted without it. A value “on a cluster” is a hybrid's on the slab, corrected to the named method on a cluster that is cut from it, and so isn't independent of that hybrid's."], "members": [{"member": "(001)-2×1, at the two atoms of one dimer (bare Si and bare Si)", "r²SCAN+rVV10": 0.09, "HSE06-D3(BJ)": 0.11, "rev-vdW-DF2": 0.12, "RPBE": 0.39, "ωB97M-V on a cluster": 0.19}, {"member": "(110), at two bonded surface atoms (bare Si and bare Si)", "r²SCAN+rVV10": 0.4, "CCSD(T) on a cluster": 0.51, "HSE06-D3(BJ)": 0.43, "rev-vdW-DF2": 0.45, "RPBE": 0.6, "ωB97M-V on a cluster": 0.54}], "agreement": {"margin": 0.03, "all methods but RPBE and ωB97M-V on a cluster and CCSD(T) on a cluster": {"on_each_member's_sign": {"agree": 2, "disagree": 0}, "on_each_pair's_order": {"agree": 1, "disagree": 0}}, "all methods": {"on_each_member's_sign": {"agree": 2, "disagree": 0}, "on_each_pair's_order": {"agree": 1, "disagree": 0}}, "HSE06-D3(BJ) against r²SCAN+rVV10": {"on_each_member's_sign": {"agree": 2, "disagree": 0}, "on_each_pair's_order": {"agree": 1, "disagree": 0}, "mean_difference": 0.025, "mean_absolute_difference_as_percent_of_the_mean_size": 10.2, "mean_absolute_difference_in_changes_between_members_as_percent_of_their_mean_size": 3.2}, "rev-vdW-DF2 against r²SCAN+rVV10": {"on_each_member's_sign": {"agree": 2, "disagree": 0}, "on_each_pair's_order": {"agree": 1, "disagree": 0}, "mean_difference": 0.04, "mean_absolute_difference_as_percent_of_the_mean_size": 16.3, "mean_absolute_difference_in_changes_between_members_as_percent_of_their_mean_size": 6.5}, "RPBE against r²SCAN+rVV10": {"on_each_member's_sign": {"agree": 2, "disagree": 0}, "on_each_pair's_order": {"agree": 1, "disagree": 0}, "mean_difference": 0.25, "mean_absolute_difference_as_percent_of_the_mean_size": 102.0, "mean_absolute_difference_in_changes_between_members_as_percent_of_their_mean_size": 32.3}, "ωB97M-V on a cluster against r²SCAN+rVV10": {"on_each_member's_sign": {"agree": 2, "disagree": 0}, "on_each_pair's_order": {"agree": 1, "disagree": 0}, "mean_difference": 0.12, "mean_absolute_difference_as_percent_of_the_mean_size": 49.0, "mean_absolute_difference_in_changes_between_members_as_percent_of_their_mean_size": 12.9}}}, {"quantity": "the saddle's energy from the gas, in eV", "methods_and_checks": ["Plane-wave PAW DFT on slabs in VASP 6.6.1, with no zero-point terms. A learned potential proposed the structures, r²SCAN+rVV10 converged them, and any other method is a single point on those. This sort of step missed our check against measurements. Against 3 measured activation energies of hydrides' and HCl's sticking on Si(001) and Ge(001), with zero-point terms added and the lowest of our mechanisms for each, r²SCAN+rVV10 was off by 0.33 eV on average (98% of their mean size), and too low in each. On the same structures the error was 0.26 eV (77%) in HSE06-D3(BJ), 0.21 eV (62%) in rev-vdW-DF2, 0.19 eV (57%) in RPBE. An apparent activation energy of sticking is only a rough measure of the saddle's energy from the gas. These checks, and any counts of repeated searches, are from calculations in our DFT code, another code. On our DFT code's structures for 81 cases, VASP's barriers and energies differed from that code's by a mean 0.016 eV in r²SCAN+rVV10 (1.4% of their mean size), by 0.009 eV or less in HSE06-D3(BJ) and RPBE (under 1%), and by 0.031 eV in rev-vdW-DF2 (3%). In the 38 quickest of 64 cases that were repeated whole, r²SCAN+rVV10's values differed by a median 0.013 eV (1%). But three of those searches ended with another path or site, and had values up to fourfold, or 1.5 eV, apart. RPBE has no dispersion term, so can put a state that dispersion binds, as it does a large adsorbed molecule, far too high. The methods' agreement is therefore also counted without it. A value “on a cluster” is a hybrid's on the slab, corrected to the named method on a cluster that is cut from it, and so isn't independent of that hybrid's."], "members": [{"member": "(001)-2×1, at the two atoms of one dimer (bare Si and bare Si)", "r²SCAN+rVV10": -0.53, "HSE06-D3(BJ)": -0.78, "rev-vdW-DF2": -0.52, "RPBE": 0.39, "ωB97M-V on a cluster": -0.57}, {"member": "(110), at two bonded surface atoms (bare Si and bare Si)", "r²SCAN+rVV10": -0.24, "CCSD(T) on a cluster": -0.14, "HSE06-D3(BJ)": -0.41, "rev-vdW-DF2": -0.22, "RPBE": 0.6, "ωB97M-V on a cluster": -0.18}], "agreement": {"margin": 0.03, "all methods but RPBE and ωB97M-V on a cluster and CCSD(T) on a cluster": {"on_each_member's_sign": {"agree": 2, "disagree": 0}, "on_each_pair's_order": {"agree": 1, "disagree": 0}}, "all methods": {"on_each_member's_sign": {"agree": 0, "disagree": 2}, "on_each_pair's_order": {"agree": 1, "disagree": 0}}, "HSE06-D3(BJ) against r²SCAN+rVV10": {"on_each_member's_sign": {"agree": 2, "disagree": 0}, "on_each_pair's_order": {"agree": 1, "disagree": 0}, "mean_difference": -0.21, "mean_absolute_difference_as_percent_of_the_mean_size": 54.5, "mean_absolute_difference_in_changes_between_members_as_percent_of_their_mean_size": 27.6}, "rev-vdW-DF2 against r²SCAN+rVV10": {"on_each_member's_sign": {"agree": 2, "disagree": 0}, "on_each_pair's_order": {"agree": 1, "disagree": 0}, "mean_difference": 0.015, "mean_absolute_difference_as_percent_of_the_mean_size": 3.9, "mean_absolute_difference_in_changes_between_members_as_percent_of_their_mean_size": 3.4}, "RPBE against r²SCAN+rVV10": {"on_each_member's_sign": {"agree": 0, "disagree": 2}, "on_each_pair's_order": {"agree": 1, "disagree": 0}, "mean_difference": 0.88, "mean_absolute_difference_as_percent_of_the_mean_size": 228.6, "mean_absolute_difference_in_changes_between_members_as_percent_of_their_mean_size": 27.6}, "ωB97M-V on a cluster against r²SCAN+rVV10": {"on_each_member's_sign": {"agree": 2, "disagree": 0}, "on_each_pair's_order": {"agree": 1, "disagree": 0}, "mean_difference": 0.01, "mean_absolute_difference_as_percent_of_the_mean_size": 13.0, "mean_absolute_difference_in_changes_between_members_as_percent_of_their_mean_size": 34.5}}}, {"quantity": "the adsorption energy, in eV", "methods_and_checks": ["Plane-wave PAW DFT on slabs in VASP 6.6.1, with no zero-point terms. A learned potential proposed the structures, r²SCAN+rVV10 converged them, and any other method is a single point on those. This sort of step missed our check against measurements. Against 3 measured activation energies of hydrides' and HCl's sticking on Si(001) and Ge(001), with zero-point terms added and the lowest of our mechanisms for each, r²SCAN+rVV10 was off by 0.33 eV on average (98% of their mean size), and too low in each. On the same structures the error was 0.26 eV (77%) in HSE06-D3(BJ), 0.21 eV (62%) in rev-vdW-DF2, 0.19 eV (57%) in RPBE. An apparent activation energy of sticking is only a rough measure of the saddle's energy from the gas. These checks, and any counts of repeated searches, are from calculations in our DFT code, another code. On our DFT code's structures for 81 cases, VASP's barriers and energies differed from that code's by a mean 0.016 eV in r²SCAN+rVV10 (1.4% of their mean size), by 0.009 eV or less in HSE06-D3(BJ) and RPBE (under 1%), and by 0.031 eV in rev-vdW-DF2 (3%). In the 38 quickest of 64 cases that were repeated whole, r²SCAN+rVV10's values differed by a median 0.013 eV (1%). But three of those searches ended with another path or site, and had values up to fourfold, or 1.5 eV, apart. RPBE has no dispersion term, so can put a state that dispersion binds, as it does a large adsorbed molecule, far too high. The methods' agreement is therefore also counted without it. A value “on a cluster” is a hybrid's on the slab, corrected to the named method on a cluster that is cut from it, and so isn't independent of that hybrid's."], "members": [{"member": "(001)-2×1, at the two atoms of one dimer (bare Si and bare Si)", "r²SCAN+rVV10": -0.62, "HSE06-D3(BJ)": -0.89, "rev-vdW-DF2": -0.64, "RPBE": 0.19, "ωB97M-V on a cluster": -0.76}, {"member": "(110), at two bonded surface atoms (bare Si and bare Si)", "r²SCAN+rVV10": -0.64, "CCSD(T) on a cluster": -0.66, "HSE06-D3(BJ)": -0.83, "rev-vdW-DF2": -0.67, "RPBE": 0.24, "ωB97M-V on a cluster": -0.72}], "agreement": {"margin": 0.03, "all methods but RPBE and ωB97M-V on a cluster and CCSD(T) on a cluster": {"on_each_member's_sign": {"agree": 2, "disagree": 0}, "on_each_pair's_order": {"agree": 0, "disagree": 0, "too_close_to_tell": 1}}, "all methods": {"on_each_member's_sign": {"agree": 0, "disagree": 2}, "on_each_pair's_order": {"agree": 0, "disagree": 0, "too_close_to_tell": 1}}, "HSE06-D3(BJ) against r²SCAN+rVV10": {"on_each_member's_sign": {"agree": 2, "disagree": 0}, "on_each_pair's_order": {"agree": 0, "disagree": 0, "too_close_to_tell": 1}, "mean_difference": -0.23, "mean_absolute_difference_as_percent_of_the_mean_size": 36.5, "mean_absolute_difference_in_changes_between_members_as_percent_of_their_mean_size": null}, "rev-vdW-DF2 against r²SCAN+rVV10": {"on_each_member's_sign": {"agree": 2, "disagree": 0}, "on_each_pair's_order": {"agree": 0, "disagree": 0, "too_close_to_tell": 1}, "mean_difference": -0.025, "mean_absolute_difference_as_percent_of_the_mean_size": 4.0, "mean_absolute_difference_in_changes_between_members_as_percent_of_their_mean_size": null}, "RPBE against r²SCAN+rVV10": {"on_each_member's_sign": {"agree": 0, "disagree": 2}, "on_each_pair's_order": {"agree": 0, "disagree": 0, "too_close_to_tell": 1}, "mean_difference": 0.845, "mean_absolute_difference_as_percent_of_the_mean_size": 134.1, "mean_absolute_difference_in_changes_between_members_as_percent_of_their_mean_size": null}, "ωB97M-V on a cluster against r²SCAN+rVV10": {"on_each_member's_sign": {"agree": 2, "disagree": 0}, "on_each_pair's_order": {"agree": 0, "disagree": 0, "too_close_to_tell": 1}, "mean_difference": -0.11, "mean_absolute_difference_as_percent_of_the_mean_size": 17.5, "mean_absolute_difference_in_changes_between_members_as_percent_of_their_mean_size": null}}}, {"quantity": "the reaction energy, in eV", "methods_and_checks": ["Plane-wave PAW DFT on slabs in VASP 6.6.1, with no zero-point terms. A learned potential proposed the structures, r²SCAN+rVV10 converged them, and any other method is a single point on those. This sort of step missed our check against measurements. Against 3 measured activation energies of hydrides' and HCl's sticking on Si(001) and Ge(001), with zero-point terms added and the lowest of our mechanisms for each, r²SCAN+rVV10 was off by 0.33 eV on average (98% of their mean size), and too low in each. On the same structures the error was 0.26 eV (77%) in HSE06-D3(BJ), 0.21 eV (62%) in rev-vdW-DF2, 0.19 eV (57%) in RPBE. An apparent activation energy of sticking is only a rough measure of the saddle's energy from the gas. These checks, and any counts of repeated searches, are from calculations in our DFT code, another code. On our DFT code's structures for 81 cases, VASP's barriers and energies differed from that code's by a mean 0.016 eV in r²SCAN+rVV10 (1.4% of their mean size), by 0.009 eV or less in HSE06-D3(BJ) and RPBE (under 1%), and by 0.031 eV in rev-vdW-DF2 (3%). In the 38 quickest of 64 cases that were repeated whole, r²SCAN+rVV10's values differed by a median 0.013 eV (1%). But three of those searches ended with another path or site, and had values up to fourfold, or 1.5 eV, apart. RPBE has no dispersion term, so can put a state that dispersion binds, as it does a large adsorbed molecule, far too high. The methods' agreement is therefore also counted without it. A value “on a cluster” is a hybrid's on the slab, corrected to the named method on a cluster that is cut from it, and so isn't independent of that hybrid's."], "members": [{"member": "(001)-2×1, at the two atoms of one dimer (bare Si and bare Si)", "r²SCAN+rVV10": -2.66, "HSE06-D3(BJ)": -2.87, "rev-vdW-DF2": -2.48, "RPBE": -1.54, "ωB97M-V on a cluster": -2.78}, {"member": "(110), at two bonded surface atoms (bare Si and bare Si)", "r²SCAN+rVV10": -2.59, "HSE06-D3(BJ)": -2.77, "rev-vdW-DF2": -2.41, "RPBE": -1.6}], "agreement": {"margin": 0.03, "all methods but RPBE and ωB97M-V on a cluster": {"on_each_member's_sign": {"agree": 2, "disagree": 0}, "on_each_pair's_order": {"agree": 1, "disagree": 0}}, "all methods": {"on_each_member's_sign": {"agree": 2, "disagree": 0}, "on_each_pair's_order": {"agree": 0, "disagree": 1}}, "HSE06-D3(BJ) against r²SCAN+rVV10": {"on_each_member's_sign": {"agree": 2, "disagree": 0}, "on_each_pair's_order": {"agree": 1, "disagree": 0}, "mean_difference": -0.195, "mean_absolute_difference_as_percent_of_the_mean_size": 7.4, "mean_absolute_difference_in_changes_between_members_as_percent_of_their_mean_size": 42.9}, "rev-vdW-DF2 against r²SCAN+rVV10": {"on_each_member's_sign": {"agree": 2, "disagree": 0}, "on_each_pair's_order": {"agree": 1, "disagree": 0}, "mean_difference": 0.18, "mean_absolute_difference_as_percent_of_the_mean_size": 6.9, "mean_absolute_difference_in_changes_between_members_as_percent_of_their_mean_size": 0.0}, "RPBE against r²SCAN+rVV10": {"on_each_member's_sign": {"agree": 2, "disagree": 0}, "on_each_pair's_order": {"agree": 0, "disagree": 1}, "mean_difference": 1.05, "mean_absolute_difference_as_percent_of_the_mean_size": 40.2, "mean_absolute_difference_in_changes_between_members_as_percent_of_their_mean_size": 185.7}}}]}